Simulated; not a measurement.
{"material": "amorphous SiO₂/largely crystalline HfO₂ with an oxide layer of 50% Tb and 50% Zr", "family": "dipole layers between amorphous silica and largely crystalline hafnia", "design": {"dopant": "Zr", "codopant": "Tb", "share": 50}, "added_cations_1e14_per_cm2": {"Tb": 3.63, "Zr": 3.63}, "method": "Learned potentials made this structure. NEP89 quenched the two films, and PET-MAD relaxed them, and then, with every mass set to 25 u, melted the middle of the stack at 5000 K, held it at 3200 K for 4.5 ps, cooled it to 1400 K in 9 ps and then to 100 K, and relaxed it. r²SCAN in our DFT code at 500 eV (PAW, Γ point, dipole correction) then relaxed it for up to 12 steps, towards 0.12 eV/Å. Atoms tagged 0 stayed where the potentials put them, and those tagged 2 moved as one body. The undoped stacks' and crystalline oxides' values were calculated beforehand in our DFT code, with the same PAW files. A threshold shift is the vacuum step of a blank, which is the same stack with a layer of HfO₂, less this stack's. The learned potential is poor for open 4f shells, so it melted Y in place of Tb, and only the DFT relaxation tells the two apart. There Tb is trivalent, with its 4f electrons held in the core, so their levels are left out of the gap.", "check_against_measurements": "This method missed its check: for six elements, differences between mean shifts were 0.32 V off, where 0.25 was allowed and predicting no change gives 0.44. That supports a large change's direction, and not its size. The other quantities are unchecked. No measured shift was compared for Tb. No measured shift was compared for Zr.", "limits": "There is no silicon channel, gate metal or fixed charge, and the layer was put at the interface by hand. The potentials have no explicit long-range electrostatics. PET-MAD's energies favour large dipoles more than r²SCAN's do, so it probably exaggerates differences between layers. The slab's free faces can set its gap. The melt's height is fixed by an assumed volume for each oxide, which the added thickness mostly repeats.", "note": "This is one small glass. Its step scatters from glass to glass by 0.6 to 1.2 V, depending on the layer, so only the mean of many is a prediction. A state's shares are as our DFT code divides it among the atoms, and another division would give other shares.", "caution": "Some of these results are doubtful; see the notes after them.", "zero_of_the_shifts": "The blank only adds HfO₂ to HfO₂, which should shift nothing, yet its vacuum step lies 0.26 ± 0.05 V from that of the stack with no layer, for an unknown cause. So the zero of these shifts is unsure by about that much, and those from the blank were mostly more negative than the measured ones.", "threshold_shift_of_all_cells_V": {"mean": -0.348, "standard_error": 0.06, "cells": 125, "mean_from_the_stack_with_no_layer": -0.085}, "r2SCAN": {"vacuum_step_hafnia_less_silica_eV": -1.956, "slab_gap_eV": 3.918, "highest_filled_state_shares": {"Si": 0.03, "O": 0.95, "Hf": 0.0, "Tb": 0.02, "Zr": 0.0}, "lowest_empty_state_shares": {"Si": 0.0, "O": 0.4, "Hf": 0.58, "Tb": 0.0, "Zr": 0.03}, "threshold_shift_V": -0.065, "largest_force_left_eV_per_angstrom": 0.115, "dopants": {"Tb": {"effective_coordination_number": 5.47, "oxygen_bond_angstrom": 2.285, "share_of_its_oxygens_on_Si": 0.55, "share_of_its_oxygens_on_Hf": 0.55}, "Zr": {"effective_coordination_number": 5.23, "oxygen_bond_angstrom": 2.071, "share_of_its_oxygens_on_Si": 0.29, "share_of_its_oxygens_on_Hf": 0.71}}, "Si_O_Si_bridges": 41, "oxygens_on_one_Si": 14, "O_O_bonds": 0}, "structure_from_the_learned_potentials": {"cell_angstrom": [10.5, 10.5, 29.0], "elements": "Si O O Si O O Si O O O O O O O O O O O Si Si O Si O O O O Si Si O O Si O O Si Si O Si O Si Si O O O O Si Si O O O O O O O Si Si O O O Si Si Si O O Si O O O Si O O O Si O Hf Hf O Hf O O O Hf O O Hf O O O O O O Hf Hf Hf O O O O Hf O Hf Hf O O Hf Hf O O Hf O Hf Hf O Hf O Hf O Hf O O O O O Hf O O Hf O O O Hf O O O O O O O O O O O Hf O Hf Tb O O O O O O Tb O Zr O O Zr O O O Zr Tb O Tb O Zr", "tags": "1101100101110010011011110110010001000101000001111001001000110110100010101112221221122122211212112222111212211222211211112211221211212112212211121111111111111111111111", "positions_angstrom": [[2.752, 9.453, 11.071], [3.171, 6.634, 9.837], [6.627, 9.704, 5.384], [1.688, 1.557, 12.293], [9.406, 5.116, 12.16], [6.718, 4.893, 7.578], [4.509, 2.993, 8.291], [5.87, 2.959, 9.17], [7.6, 8.615, 7.676], [2.318, 2.209, 13.699], [3.257, 5.5, 12.243], [9.132, 9.98, 9.551], [5.556, 5.339, 5.241], [1.045, 4.351, 5.901], [3.84, 9.776, 9.867], [8.348, 3.036, 8.241], [1.243, 9.675, 5.515], [7.709, 4.65, 10.13], [10.499, 6.049, 12.912], [0.204, 8.68, 6.291], [3.294, 8.412, 12.179], [7.067, 8.916, 11.868], [2.092, 0.23, 15.658], [9.432, 7.637, 9.594], [4.457, 6.346, 7.36], [6.217, 10.284, 12.158], [2.281, 5.954, 11.049], [7.862, 9.688, 6.461], [9.864, 2.401, 6.204], [1.052, 6.77, 11.876], [4.021, 10.445, 8.4], [7.293, 3.114, 5.793], [2.915, 6.08, 5.267], [0.964, 3.343, 9.88], [3.371, 5.82, 8.423], [4.822, 3.277, 6.711], [7.117, 3.914, 8.821], [2.733, 0.292, 12.062], [1.555, 5.878, 6.157], [8.794, 3.975, 11.151], [3.652, 4.265, 8.84], [3.831, 10.454, 5.28], [1.917, 5.953, 7.738], [3.85, 1.557, 8.49], [6.113, 4.17, 6.239], [2.82, 1.625, 15.121], [6.934, 8.478, 10.284], [1.047, 5.295, 13.964], [8.562, 9.2, 12.316], [1.891, 1.73, 6.133], [5.171, 9.845, 7.419], [9.662, 9.864, 15.061], [8.015, 0.734, 6.949], [0.844, 2.901, 6.638], [6.112, 6.935, 14.214], [9.223, 9.119, 5.783], [2.683, 10.059, 7.565], [0.941, 3.118, 8.251], [10.454, 8.955, 9.467], [8.143, 8.644, 9.237], [2.395, 0.167, 6.078], [9.633, 6.793, 14.06], [7.634, 5.359, 18.391], [8.362, 2.306, 6.77], [1.259, 9.22, 10.389], [4.749, 7.971, 5.361], [0.517, 7.113, 5.9], [4.431, 6.442, 5.746], [9.935, 3.204, 10.341], [0.293, 8.938, 7.898], [1.835, 2.37, 10.863], [5.069, 9.499, 5.82], [2.13, 0.595, 19.351], [6.062, 1.961, 19.609], [3.537, 7.431, 18.41], [3.603, 9.133, 21.94], [4.72, 7.384, 22.229], [6.086, 0.381, 23.701], [2.24, 8.919, 17.78], [3.602, 5.638, 21.94], [4.718, 0.383, 22.226], [7.83, 2.537, 18.903], [5.256, 1.76, 17.743], [7.384, 9.127, 23.33], [3.603, 2.135, 21.938], [10.156, 7.416, 19.91], [8.854, 5.63, 21.941], [6.13, 2.127, 21.743], [8.528, 0.377, 23.752], [4.714, 5.704, 18.051], [8.774, 7.105, 18.49], [2.135, 9.131, 23.333], [1.01, 5.582, 19.503], [3.279, 3.885, 23.753], [4.877, 8.974, 18.05], [5.263, 3.832, 20.06], [8.528, 3.876, 23.75], [4.718, 3.886, 22.226], [8.533, 7.379, 23.758], [7.38, 2.126, 23.327], [0.937, 2.289, 19.607], [7.32, 7.331, 19.918], [7.775, 8.874, 18.014], [2.133, 2.133, 23.329], [0.741, 9.258, 16.077], [0.837, 3.884, 23.702], [8.855, 9.127, 21.94], [1.08, 9.297, 19.546], [7.136, 7.357, 15.392], [9.972, 7.379, 22.232], [9.968, 3.878, 22.227], [0.884, 9.122, 21.749], [7.383, 5.628, 23.33], [10.227, 0.42, 20.155], [6.245, 9.08, 19.581], [3.284, 7.386, 23.759], [8.709, 3.801, 17.531], [4.833, 7.35, 20.073], [4.865, 0.302, 20.058], [10.389, 9.76, 17.938], [6.131, 9.125, 21.745], [6.091, 7.379, 23.703], [0.098, 6.081, 15.712], [7.364, 0.254, 19.82], [6.087, 3.882, 23.701], [2.132, 5.634, 23.332], [2.156, 7.403, 19.851], [0.88, 2.127, 21.745], [6.334, 9.974, 15.14], [6.348, 1.484, 15.848], [6.131, 5.629, 21.744], [2.12, 5.991, 17.66], [0.881, 5.627, 21.747], [10.321, 3.962, 20.161], [10.183, 2.251, 18.026], [3.279, 0.385, 23.751], [8.852, 2.126, 21.937], [2.184, 3.829, 19.06], [0.841, 7.378, 23.708], [0.837, 0.383, 23.702], [7.914, 0.642, 16.781], [6.051, 5.67, 19.623], [9.473, 4.402, 15.688], [9.969, 0.378, 22.227], [4.7, 9.699, 13.54], [7.353, 1.883, 14.244], [1.423, 4.83, 10.274], [0.187, 1.184, 12.593], [6.323, 7.817, 12.831], [10.129, 5.482, 17.964], [1.584, 7.602, 15.227], [8.619, 0.792, 12.795], [9.678, 7.66, 16.636], [2.945, 6.417, 13.972], [3.336, 5.1, 15.426], [8.105, 2.957, 12.16], [3.323, 4.401, 17.217], [4.383, 1.135, 14.993], [6.18, 5.37, 13.957], [2.768, 2.544, 16.473], [7.967, 9.107, 15.9], [3.61, 0.303, 17.796], [4.586, 7.526, 14.564], [7.801, 4.023, 14.188], [7.15, 3.372, 16.338], [8.862, 0.617, 18.523]]}, "structure_after_r2SCAN": {"cell_angstrom": [10.5, 10.5, 29.0], "elements": "Si O O Si O O Si O O O O O O O O O O O Si Si O Si O O O O Si Si O O Si O O Si Si O Si O Si Si O O O O Si Si O O O O O O O Si Si O O O Si Si Si O O Si O O O Si O O O Si O Hf Hf O Hf O O O Hf O O Hf O O O O O O Hf Hf Hf O O O O Hf O Hf Hf O O Hf Hf O O Hf O Hf Hf O Hf O Hf O Hf O O O O O Hf O O Hf O O O Hf O O O O O O O O O O O Hf O Hf Tb O O O O O O Tb O Zr O O Zr O O O Zr Tb O Tb O Zr", "tags": "1101100101110010011011110110010001000101000001111001001000110110100010101112221221122122211212112222111212211222211211112211221211212112212211121111111111111111111111", "positions_angstrom": [[2.677, 9.445, 11.016], [3.16, 6.662, 9.813], [6.627, 9.704, 5.384], [1.588, 1.554, 12.13], [9.348, 5.175, 12.091], [6.718, 4.893, 7.578], [4.509, 2.993, 8.291], [5.87, 2.965, 9.177], [7.6, 8.615, 7.676], [2.107, 2.34, 13.49], [3.202, 5.534, 12.193], [9.073, 9.96, 9.547], [5.556, 5.339, 5.241], [1.045, 4.351, 5.901], [3.805, 9.76, 9.859], [8.348, 3.036, 8.241], [1.243, 9.675, 5.515], [7.713, 4.737, 10.066], [10.41, 6.145, 12.828], [0.204, 8.68, 6.291], [3.172, 8.399, 12.144], [6.929, 8.95, 11.794], [1.898, 0.355, 15.383], [9.399, 7.623, 9.585], [4.457, 6.346, 7.36], [6.116, 10.348, 11.986], [2.243, 5.981, 10.994], [7.862, 9.688, 6.461], [9.864, 2.401, 6.204], [1.007, 6.812, 11.797], [4.021, 10.445, 8.4], [7.293, 3.114, 5.793], [2.915, 6.08, 5.267], [0.95, 3.37, 9.837], [3.371, 5.82, 8.423], [4.822, 3.277, 6.711], [7.117, 3.914, 8.821], [2.663, 0.294, 12.005], [1.555, 5.878, 6.157], [8.783, 4.034, 11.069], [3.652, 4.265, 8.84], [3.831, 10.454, 5.28], [1.917, 5.953, 7.738], [3.85, 1.557, 8.49], [6.113, 4.17, 6.239], [2.616, 1.757, 14.896], [6.864, 8.427, 10.24], [0.937, 5.408, 13.906], [8.406, 9.194, 12.301], [1.891, 1.73, 6.133], [5.171, 9.845, 7.419], [9.455, 10.085, 14.776], [8.015, 0.734, 6.949], [0.844, 2.901, 6.638], [5.92, 7.057, 14.172], [9.223, 9.119, 5.783], [2.683, 10.059, 7.565], [0.941, 3.118, 8.251], [10.398, 8.951, 9.444], [8.099, 8.614, 9.235], [2.395, 0.167, 6.078], [9.528, 6.938, 13.914], [7.344, 5.519, 18.13], [8.362, 2.306, 6.77], [1.195, 9.225, 10.36], [4.749, 7.971, 5.361], [0.517, 7.113, 5.9], [4.431, 6.442, 5.746], [9.932, 3.246, 10.31], [0.293, 8.938, 7.898], [1.838, 2.35, 10.728], [5.069, 9.499, 5.82], [1.818, 0.776, 19.08], [5.773, 2.16, 19.304], [3.237, 7.601, 18.061], [3.261, 9.316, 21.614], [4.378, 7.568, 21.903], [5.743, 0.565, 23.376], [1.951, 9.112, 17.504], [3.26, 5.822, 21.615], [4.376, 0.567, 21.9], [7.56, 2.702, 18.646], [4.982, 2.025, 17.452], [7.042, 9.311, 23.004], [3.261, 2.319, 21.613], [9.828, 7.62, 19.616], [8.511, 5.814, 21.615], [5.788, 2.311, 21.417], [8.186, 0.561, 23.426], [4.426, 5.897, 17.754], [8.459, 7.28, 18.2], [1.793, 9.315, 23.008], [0.726, 5.748, 19.21], [2.937, 4.069, 23.427], [4.59, 9.138, 17.725], [4.932, 4.02, 19.741], [8.186, 4.06, 23.425], [4.376, 4.07, 21.901], [8.191, 7.563, 23.432], [7.038, 2.31, 23.002], [0.65, 2.472, 19.305], [6.996, 7.515, 19.608], [7.525, 9.09, 17.76], [1.79, 2.317, 23.003], [0.52, 9.428, 15.798], [0.494, 4.068, 23.377], [8.513, 9.311, 21.614], [0.764, 9.478, 19.227], [6.971, 7.478, 15.327], [9.63, 7.563, 21.906], [9.626, 4.062, 21.902], [0.542, 9.306, 21.424], [7.041, 5.812, 23.004], [9.915, 0.593, 19.854], [5.939, 9.259, 19.259], [2.942, 7.57, 23.434], [8.473, 3.975, 17.299], [4.505, 7.54, 19.749], [4.535, 0.502, 19.71], [10.122, 9.992, 17.623], [5.789, 9.309, 21.42], [5.749, 7.563, 23.377], [-0.034, 6.228, 15.613], [7.033, 0.439, 19.533], [5.744, 4.066, 23.375], [1.79, 5.818, 23.007], [1.849, 7.549, 19.508], [0.538, 2.311, 21.419], [6.139, 10.114, 14.951], [6.132, 1.658, 15.599], [5.789, 5.813, 21.419], [1.8, 6.109, 17.3], [0.539, 5.811, 21.421], [9.988, 4.138, 19.838], [9.914, 2.417, 17.736], [2.937, 0.569, 23.426], [8.51, 2.31, 21.611], [1.891, 4.017, 18.812], [0.499, 7.562, 23.382], [0.495, 0.567, 23.376], [7.719, 0.82, 16.486], [5.74, 5.852, 19.305], [9.3, 4.565, 15.498], [9.627, 0.562, 21.902], [4.56, 9.823, 13.393], [7.118, 2.019, 14.006], [1.4, 4.851, 10.238], [0.093, 1.126, 12.342], [6.101, 7.945, 12.786], [9.834, 5.682, 17.72], [1.424, 7.778, 15.026], [8.51, 0.825, 12.699], [9.509, 7.864, 16.418], [2.801, 6.603, 13.809], [3.243, 5.212, 15.214], [8.052, 3.011, 12.026], [3.1, 4.509, 16.958], [4.18, 1.29, 14.775], [6.003, 5.512, 13.843], [2.503, 2.649, 16.26], [7.798, 9.289, 15.654], [3.342, 0.504, 17.549], [4.415, 7.663, 14.553], [7.655, 4.168, 13.978], [6.954, 3.53, 16.089], [8.564, 0.798, 18.258]]}, "notes_on_the_results": {"known_limit": "Where our DFT code holds a lanthanide's 4f shell in the core, it uses pslibrary's PAW files with an added f projector. That projector was set by agreement with VASP, so a repeat in VASP isn't wholly independent. "}, "run_times": ["melt and quench of 2 cells with the learned potential PET-MAD, 64 runs (166 atoms): 2,493 to 5,575 s each on 4 vCPUs (AMD EPYC, Intel Xeon).", "r²SCAN relaxation in our DFT code, 127 runs (166 atoms): 112 to 939 s each on 16 vCPUs (AMD EPYC, Intel Xeon).", "HSE06 single point in our DFT code, 4 runs (166 atoms): 434 to 899 s each on 16 vCPUs (AMD EPYC, Intel Xeon)."]}